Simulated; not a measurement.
{"formula": "Co3CuN", "space_group": "Pm-3m", "property": "relaxed structure and formation energy", "method": {"name": "r²SCAN", "program": "dft", "known_error": "On magnetic metals in our tests, it missed measured formation enthalpies by 0.08 eV per atom and volumes by 2% on average."}, "notes": ["A learned potential took the relaxation's first steps, and DFT finished it. No distortion of lower symmetry was looked for, except any that an order of spins or orbitals brings, so the crystal may be unstable against one.", "The hull is built from a list of measured and predicted phases of these elements, in the same method. Most of those were relaxed by a learned potential and then loosely by DFT, which in a few left the potential's cell as it was.", "In our tests the cohesive energies of 22 transition metals missed by 0.4 eV per atom on average, and a compound carries its elements' errors in proportion.", "The states at the Fermi level are averaged over about 0.1 eV.", "Our list of phases has no other structure of this formula, so none was compared.", "r²SCAN can give a metal moments that are too large, or that the real one lacks, and can choose the wrong order.", "r²SCAN puts the magnetic metals Cr, Fe and Co too low in energy beside many of their compounds, so this crystal's energy above the hull may be too high."], "values": {"formation_energy_eV_per_atom": 0.048, "energy_above_hull_meV_per_atom": 51, "cohesive_energy_eV_per_atom": 4.52, "band_gap_eV": 0.0, "states_at_fermi_level_per_eV_per_atom": 0.34, "unenhanced_sommerfeld_coefficient_mJ_per_K2_per_mol_of_atoms": 0.81, "density_g_per_cm3": 8.19, "volume_Å3_per_atom": 10.31, "magnetic_order": "ferromagnetic", "kind_of_order_is_decided_in_this_method": true, "net_moment_μB_per_formula_unit": 4.93, "dimensions_of_bonding": 3, "is_polar": false, "nearest_neighbours_Å": {"Co–N": 1.86, "Co–Cu": 2.63}, "neighbours": {"Co": "2 N at 1.86 Å (180° apart), 8 Co at 2.63 Å and 4 Cu at 2.63 Å", "Cu": "12 Co at 2.63 Å [cuboctahedron]", "N": "6 Co at 1.86 Å [NCo₆ octahedron]"}, "shortest_distances_of_other_pairs_Å": {"Cu–Cu": 3.72}, "lowest_mixture_of_other_formulas": [{"formula": "Co", "share_of_atoms": 0.6}, {"formula": "N2", "space_group": "Pa-3", "share_of_atoms": 0.2, "formation_energy_eV_per_atom": -0.016, "structure_is_from": "the Materials Project"}, {"formula": "Cu", "share_of_atoms": 0.2}], "energy_above_that_mixture_meV_per_atom": 51}, "structure": {"cell": {"a": 3.722}, "sites": [["Co", "3c", 0, 0.5, 0.5], ["Cu", "1a", 0, 0, 0], ["N", "1b", 0.5, 0.5, 0.5]], "relaxed_in": "r²SCAN", "before_relaxation": {"source": "a calculated one from the Materials Cloud three-dimensional crystals database, as copied in the data set Massive Atomic Diversity", "space_group": "Pm-3m", "cell": {"a": 3.68}, "sites": [["Co", "3c", 0, 0.5, 0.5], ["Cu", "1a", 0, 0, 0], ["N", "1b", 0.5, 0.5, 0.5]]}}, "notes_on_the_results": {"notes": ["The formation energy is relative to ferromagnetic fcc Co (lower in r²SCAN than its usual form), fcc Cu and N₂ molecules.", "The relaxed crystal is itself among the listed phases, one built by analogy with a form of Ni₃CuN."]}, "run_times": {"relaxation_and_ground_state": ["r²SCAN single point, 10 runs: from 4 s (5 atoms, 256 k-points, spin-polarised) to 1.9 min (5 atoms, 864 k-points, spin-polarised, light settings) on 4 vCPUs, summing to 5.5 min.", "r²SCAN single point, 2 runs (spin-polarised): 20 s (20 atoms, 256 k-points, light settings) and 32 s (10 atoms, 968 k-points) on 16 vCPUs (AMD EPYC).", "r²SCAN relaxation (5 atoms, 686 k-points, spin-polarised, 7 steps): 25 s on 4 vCPUs (AMD EPYC).", "r²SCAN relaxation (10 atoms, 384 k-points, spin-polarised, 8 steps): 2.3 min on 16 vCPUs (AMD EPYC).", "r²SCAN relaxation (5 atoms, 686 k-points, spin-polarised, 6 steps): 40 s on one H100 GPU.", "r²SCAN relaxation, with its SCF unconverged (10 atoms, 384 k-points, spin-polarised, 2 steps): 91 s on 16 vCPUs (AMD EPYC).", "r²SCAN relaxation, with its SCF unconverged (5 atoms, 686 k-points, spin-polarised): 91 s on 4 vCPUs (Intel Xeon).", "r²SCAN single point with band energies (5 atoms, 13×13×13 k-mesh, bands at 146 k-points, spin-polarised): 25 s on 4 vCPUs (AMD EPYC).", "Together these used 1.8 vCPU-hours and 40 s of an H100."]}}